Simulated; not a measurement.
{"material": "Al(111) on SnO₂(110) (rutile structure)", "family": "metal films on ceramics with which they would react", "design": {"metal": "Al(111)", "substrate": "SnO2(110)"}, "interface": "Al(111) on SnO₂(110) (rutile structure)", "metal_structure": "fcc", "model": "A clean film on a clean face, at 0 K. It is strained to a common cell with at least six of its atoms to a layer, and never to a smaller one or a multiple of that, even where the two lattices match, so it usually meets the face at many different sites. The work of adhesion is the work to part them, or twice the metal's surface energy if that is less. The contact angle follows from it by the Young–Dupré equation.", "method": "r²SCAN+rVV10 with PAW at 450 eV, in the DFT code. The learned potential PET-MAD searched for the face's reconstruction and the film's placing, and DFT relaxed the lowest that it found, with the ceramic's lower half held and the film's outer layers rigid. There is no dipole correction. Each material's crystal and surface energy, and an insulator's band edges, were calculated once beforehand, and aren't among this design's timed runs.", "check_against_measurements": {"summary": "This method failed its check. On 45 pairs that would react, changes in the work of adhesion were 1.3 J/m² from those of liquid drops, mostly read at second hand, where 0.45 was allowed and predicting none gives 0.94. Under half of the large changes had the right sign. The drops' works were divided by 0.78, for temperature. A real drop lies on the products of its reaction, while this film lies on the unreacted crystal. The angle was not scored, and the height and any barrier are unchecked.", "properties": {}}, "warnings": ["A barrier below about 1 eV may be no barrier at all, since r²SCAN's Fermi level stops near its own conduction edge, which lies up to 0.8 eV below HSE06's."], "caution": "Some of these results are doubtful; see the notes after them.", "work_of_adhesion_J_per_m2": 1.86, "work_to_part_J_per_m2": 1.86, "work_to_part_before_sides_relax_J_per_m2": 3.01, "work_to_part_by_PET_MAD_J_per_m2": 1.47, "given_back_as_sides_relax_J_per_m2": {"film": 0.15, "ceramic": 1.0}, "contact_angle_degrees": 36, "metal_surface_energy_J_per_m2": 1.03, "ceramic_surface_energy_mean_of_both_faces_J_per_m2": 1.61, "first_layer_above_highest_ceramic_atom_angstrom": 1.51, "first_layer_to_nearest_ceramic_atom": {"Al–O": {"least_angstrom": 1.78, "mean_angstrom": 2.62, "film_atoms": 12, "film_atoms_near_the_least": 5, "near_means_within_angstrom": 0.35}, "Al–Sn": {"least_angstrom": 2.89, "mean_angstrom": 3.34, "film_atoms": 12, "film_atoms_near_the_least": 4, "near_means_within_angstrom": 0.35}}, "in_the_top_angstrom_of_a_cell_of_the_bare_face": "1 O", "area_angstrom2": 85.8, "film_principal_strains": [0.0437, -0.0054], "angle_as_laid_between_film_shortest_in_plane_bond_and_face_shortest_repeat_degrees": 22.8, "k_mesh": [4, 2, 1], "electron_barrier_with_HSE06_edges_eV": -0.42, "ceramic_HSE06_gap_on_its_mesh_eV": 2.92, "barrier_range_over_the_middle_atoms_eV": 0.76, "barrier_definition": "The bulk's HSE06 conduction edge, lined up on the electrostatic potential at the slab's middle atoms, less the slab's r²SCAN+rVV10 Fermi level. The range is the span of those atoms' line-ups. That span is between single sites of a thin, relaxed slab, and isn't the mean's error. In 173 test designs the innermost atoms alone moved the mean by at most about 0.25 eV.", "bulk_HSE06_and_r2SCAN_edges_seconds_on_16_CPUs": 33, "structure_relaxed_by_PET_MAD": {"cell_angstrom": [[-6.712, 3.197, 0.0], [-6.712, -9.592, 0.0], [0.0, 0.0, 28.995]], "elements": ["O", "O", "O", "O", "Sn", "Sn", "Sn", "Sn", "Sn", "Sn", "Sn", "Sn", "O", "O", "O", "O", "O", "O", "O", "O", "O", "O", "O", "O", "O", "O", "O", "O", "Sn", "Sn", "Sn", "Sn", "Sn", "Sn", "Sn", "Sn", "O", "O", "O", "O", "O", "O", "O", "O", "O", "O", "O", "O", "O", "O", "O", "O", "Sn", "Sn", "Sn", "Sn", "Sn", "Sn", "Sn", "Sn", "O", "O", "O", "O", "O", "O", "O", "O", "O", "O", "O", "O", "Al", "Al", "Al", "Al", "Al", "Al", "Al", "Al", "Al", "Al", "Al", "Al", "Al", "Al", "Al", "Al", "Al", "Al", "Al", "Al", "Al", "Al", "Al", "Al", "Al", "Al", "Al", "Al", "Al", "Al", "Al", "Al", "Al", "Al", "Al", "Al", "Al", "Al", "Al", "Al", "Al", "Al", "Al", "Al", "Al", "Al", "Al", "Al"], "positions_angstrom": [[-10.069, -6.395, 5.5], [-10.069, -3.197, 5.5], [-3.357, -0.0, 5.5], [-3.357, -3.197, 5.5], [-6.712, -6.395, 6.886], [-6.712, -3.198, 6.886], [-0.0, -0.0, 6.886], [-6.712, -0.0, 6.886], [-10.068, -4.796, 6.672], [-3.356, -4.796, 6.672], [-3.356, 1.599, 6.672], [-3.356, -1.599, 6.672], [-12.18, -4.796, 6.657], [-5.468, -4.796, 6.657], [-5.468, 1.598, 6.657], [-5.468, -1.599, 6.657], [-7.956, -4.796, 6.657], [-7.956, -1.599, 6.657], [-7.956, -7.994, 6.657], [-1.244, -1.599, 6.657], [-10.067, -6.395, 8.12], [-10.067, -3.198, 8.12], [-3.355, -0.0, 8.12], [-3.355, -3.198, 8.12], [-6.712, -6.395, 8.879], [-6.712, -3.197, 8.879], [-0.0, 0.0, 8.879], [-6.712, 0.0, 8.879], [-10.068, -6.395, 10.178], [-10.068, -3.197, 10.178], [-3.356, 0.0, 10.178], [-3.356, -3.197, 10.178], [-6.712, -4.796, 10.178], [-6.712, -1.599, 10.178], [-6.712, -7.994, 10.178], [-6.712, 1.599, 10.178], [-8.764, -4.796, 10.178], [-8.764, -1.599, 10.178], [-8.764, -7.994, 10.178], [-2.052, -1.599, 10.178], [-11.371, -4.796, 10.178], [-4.66, -4.796, 10.178], [-4.66, 1.599, 10.178], [-4.66, -1.599, 10.178], [-6.724, -6.389, 11.511], [-6.68, -3.202, 11.527], [0.004, -0.009, 11.538], [-6.722, -0.001, 11.549], [-10.114, -6.383, 12.215], [-10.073, -3.207, 12.244], [-3.376, -0.019, 12.233], [-3.338, -3.16, 12.226], [-6.782, -6.392, 13.582], [-6.654, -3.222, 13.608], [-0.007, 0.027, 13.624], [-6.728, -0.028, 13.644], [-10.096, -4.8, 13.471], [-3.343, -4.785, 13.412], [-3.395, 1.609, 13.438], [-3.329, -1.586, 13.529], [-12.11, -4.736, 13.535], [-5.36, -4.872, 13.535], [-5.412, 1.592, 13.63], [-5.341, -1.596, 13.592], [-8.072, -4.758, 13.517], [-8.044, -1.68, 13.523], [-8.078, -7.978, 13.462], [-1.323, -1.593, 13.664], [-10.116, -6.351, 14.821], [-10.115, -3.293, 15.061], [-3.279, 0.106, 14.863], [-3.324, -3.301, 14.823], [-8.195, 1.518, 16.918], [-12.201, 4.42, 16.807], [-9.411, 3.854, 16.505], [-9.991, -0.574, 16.566], [-13.885, 2.225, 16.484], [-11.246, 1.802, 16.948], [-11.522, -3.068, 16.403], [-15.514, -0.112, 16.452], [-12.863, -0.478, 16.49], [-13.316, -5.801, 16.468], [-17.184, -3.049, 16.566], [-14.222, -3.006, 16.493], [-9.582, 2.553, 19.0], [-6.727, 2.336, 18.992], [-10.631, 5.186, 18.967], [-11.297, 0.07, 18.977], [-8.503, -0.198, 18.965], [-12.459, 2.812, 19.029], [-12.952, -2.274, 18.872], [-10.15, -2.548, 18.796], [-14.07, 0.387, 18.888], [-14.575, -4.644, 18.82], [-11.788, -4.897, 18.728], [-15.735, -1.998, 18.725], [-10.896, 3.532, 21.192], [-8.099, 3.266, 21.192], [-5.302, 3.0, 21.192], [-12.574, 1.134, 21.192], [-9.777, 0.868, 21.192], [-6.98, 0.601, 21.192], [-14.252, -1.264, 21.192], [-11.455, -1.53, 21.192], [-8.658, -1.797, 21.192], [-15.93, -3.662, 21.192], [-13.133, -3.928, 21.192], [-10.336, -4.195, 21.192], [-8.286, 1.578, 23.495], [-12.201, 4.509, 23.495], [-9.404, 4.243, 23.495], [-9.964, -0.82, 23.495], [-13.879, 2.111, 23.495], [-11.082, 1.845, 23.495], [-11.641, -3.218, 23.495], [-15.557, -0.287, 23.495], [-12.76, -0.553, 23.495], [-13.319, -5.616, 23.495], [-17.235, -2.685, 23.495], [-14.438, -2.951, 23.495]]}, "structure_relaxed_by_DFT": {"cell_angstrom": [[-6.712, 3.197, 0.0], [-6.712, -9.592, 0.0], [0.0, 0.0, 28.995]], "elements": ["O", "O", "O", "O", "Sn", "Sn", "Sn", "Sn", "Sn", "Sn", "Sn", "Sn", "O", "O", "O", "O", "O", "O", "O", "O", "O", "O", "O", "O", "O", "O", "O", "O", "Sn", "Sn", "Sn", "Sn", "Sn", "Sn", "Sn", "Sn", "O", "O", "O", "O", "O", "O", "O", "O", "O", "O", "O", "O", "O", "O", "O", "O", "Sn", "Sn", "Sn", "Sn", "Sn", "Sn", "Sn", "Sn", "O", "O", "O", "O", "O", "O", "O", "O", "O", "O", "O", "O", "Al", "Al", "Al", "Al", "Al", "Al", "Al", "Al", "Al", "Al", "Al", "Al", "Al", "Al", "Al", "Al", "Al", "Al", "Al", "Al", "Al", "Al", "Al", "Al", "Al", "Al", "Al", "Al", "Al", "Al", "Al", "Al", "Al", "Al", "Al", "Al", "Al", "Al", "Al", "Al", "Al", "Al", "Al", "Al", "Al", "Al", "Al", "Al"], "positions_angstrom": [[-10.069, -6.395, 5.5], [-10.069, -3.197, 5.5], [-3.357, 0.0, 5.5], [-3.357, -3.197, 5.5], [-6.712, -6.395, 6.886], [-6.712, -3.198, 6.886], [-0.0, -0.0, 6.886], [-6.712, -0.0, 6.886], [-10.068, -4.796, 6.672], [-3.356, -4.796, 6.672], [-3.356, 1.599, 6.672], [-3.356, -1.599, 6.672], [-12.18, -4.796, 6.657], [-5.468, -4.796, 6.657], [-5.468, 1.598, 6.657], [-5.468, -1.599, 6.657], [-7.956, -4.796, 6.657], [-7.956, -1.599, 6.657], [-7.956, -7.994, 6.657], [-1.244, -1.599, 6.657], [-10.067, -6.395, 8.12], [-10.067, -3.198, 8.12], [-3.355, -0.0, 8.12], [-3.355, -3.198, 8.12], [-6.712, -6.395, 8.879], [-6.712, -3.197, 8.879], [-0.0, 0.0, 8.879], [-6.712, 0.0, 8.879], [-10.068, -6.395, 10.178], [-10.068, -3.197, 10.178], [-3.356, 0.0, 10.178], [-3.356, -3.197, 10.178], [-6.712, -4.796, 10.178], [-6.712, -1.599, 10.178], [-6.712, -7.994, 10.178], [-6.712, 1.599, 10.178], [-8.764, -4.796, 10.178], [-8.764, -1.599, 10.178], [-8.764, -7.994, 10.178], [-2.052, -1.599, 10.178], [-11.371, -4.796, 10.178], [-4.66, -4.796, 10.178], [-4.66, 1.599, 10.178], [-4.66, -1.599, 10.178], [-6.724, -6.387, 11.486], [-6.677, -3.199, 11.513], [0.009, -0.009, 11.524], [-6.718, -0.002, 11.522], [-10.122, -6.386, 12.196], [-10.051, -3.203, 12.224], [-3.367, -0.019, 12.218], [-3.33, -3.16, 12.211], [-6.775, -6.387, 13.565], [-6.645, -3.224, 13.611], [-0.0, 0.034, 13.633], [-6.718, -0.029, 13.618], [-10.09, -4.801, 13.454], [-3.334, -4.781, 13.402], [-3.386, 1.609, 13.43], [-3.317, -1.584, 13.526], [-12.092, -4.724, 13.508], [-5.343, -4.872, 13.498], [-5.397, 1.58, 13.616], [-5.322, -1.59, 13.579], [-8.075, -4.76, 13.495], [-8.039, -1.668, 13.516], [-8.081, -7.965, 13.424], [-1.32, -1.608, 13.64], [-10.104, -6.352, 14.812], [-10.111, -3.296, 15.074], [-3.242, 0.114, 14.865], [-3.32, -3.306, 14.826], [-8.18, 1.523, 16.889], [-12.2, 4.416, 16.793], [-9.407, 3.886, 16.506], [-9.955, -0.593, 16.562], [-13.859, 2.177, 16.522], [-11.213, 1.795, 16.928], [-11.524, -3.123, 16.397], [-15.499, -0.154, 16.454], [-12.818, -0.504, 16.498], [-13.29, -5.801, 16.466], [-17.184, -3.018, 16.548], [-14.255, -3.007, 16.494], [-9.568, 2.568, 18.985], [-6.732, 2.353, 18.988], [-10.649, 5.2, 18.945], [-11.285, 0.083, 18.967], [-8.486, -0.163, 18.953], [-12.44, 2.827, 19.013], [-12.947, -2.265, 18.868], [-10.138, -2.529, 18.786], [-14.058, 0.412, 18.877], [-14.6, -4.656, 18.809], [-11.803, -4.89, 18.721], [-15.745, -1.981, 18.737], [-10.916, 3.534, 21.192], [-8.119, 3.267, 21.192], [-5.322, 3.001, 21.192], [-12.594, 1.136, 21.192], [-9.797, 0.869, 21.192], [-7.0, 0.603, 21.192], [-14.272, -1.262, 21.192], [-11.475, -1.529, 21.192], [-8.678, -1.795, 21.192], [-15.949, -3.66, 21.192], [-13.153, -3.927, 21.192], [-10.356, -4.193, 21.192], [-8.305, 1.58, 23.495], [-12.221, 4.511, 23.495], [-9.424, 4.244, 23.495], [-9.983, -0.818, 23.495], [-13.899, 2.113, 23.495], [-11.102, 1.846, 23.495], [-11.661, -3.216, 23.495], [-15.576, -0.285, 23.495], [-12.78, -0.552, 23.495], [-13.339, -5.614, 23.495], [-17.254, -2.683, 23.495], [-14.458, -2.95, 23.495]]}, "notes_on_the_results": {"known_limit": "The size of a negative barrier is unsure. Such a value says only that this method finds no barrier, with r²SCAN+rVV10's Fermi level above even HSE06's bulk conduction edge. Electrons can then enter the ceramic and bend its bands over 1 to 3 nm, so the value depends on the depth at which it's read, which here is the middle of a thin slab. On TiO₂ and titanates, and less so on NaTaO₃ and WO₃, a negative value may come more from the line-up than from bending, as it depends on which atoms place the edge. Which atoms place the edge correctly wasn't established.", "warnings": ["The ceramic's top, from which the height is taken, is at its highest O, and 0.22 Å above the bare face's. Of the atoms in its outer 1 Å, 1 of 4 O has risen by 0.22 Å. The rest have kept their heights within 0.1 Å.", "By PET-MAD's energies of known phases, these two would react, by 1.24 eV an atom. This is their contact before any new phase has grown."]}, "run_times": ["search of a film's placings with PET-MAD (120 atoms): 125 s on 16 vCPUs (AMD EPYC).", "r²SCAN+rVV10 relaxation of a slab, 5 runs (48 to 120 atoms): 20 to 263 s each on 16 vCPUs (AMD EPYC).", "r²SCAN+rVV10 levels of a slab (120 atoms): 54 s on 16 vCPUs (AMD EPYC)."]}